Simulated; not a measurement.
{"formula": "Ag2InGaO4", "space_group": "P-3m1", "property": "Seebeck coefficient against doping and temperature", "of": {"carriers": "holes"}, "method": {"name": "Boltzmann equation at a constant relaxation time, on HSE06's bands with spin–orbit coupling, as our own script fitted them to its levels and r²SCAN's", "program": "The DFT code and BoltzTraP2 26.3.1", "known_error": "In our tests on 16 doped crystals with gaps under 1 eV in r²SCAN, it missed 66 measured coefficients by 20 μV/K in the median, and nine in ten by under 70. Our checks add no k-points between the lines that a note describes, so a value can occasionally be off by several times what they show, above all where many bands cross near an edge, as in a supercell."}, "notes": ["Each mass is that of one parabolic band with as many holes and the same conductivity or Seebeck coefficient.", "The values without an axis are for grains of all orientations side by side.", "While one sign of carrier conducts, the coefficient depends on how the relaxation time changes with energy, and not on its length. The second set of values has scattering in proportion to the density of states, which in doped crystals missed measurements by more, nearly always falling short, and sometimes had the wrong sign.", "Doping only moves the Fermi level in the static crystal's bands, which is crude at 10²¹ per cm³. Phonon drag and polarons are left out, and whether the crystal can be so doped or so heated isn't calculated.", "The remaining notes are on the crystal's structure and ground state.", "r²SCAN puts Cu's and Ag's filled d levels too high, so such a compound's gap is typically 0.8 to 1.5 eV too narrow, and can close."], "caution": "Some of these results are doubtful; see the notes after them.", "structure": {"cell": {"a": 3.129, "c": 12.581}, "sites": [["Ag", "2d", "1/3", "2/3", 0.2575], ["In", "1a", 0, 0, 0], ["Ga", "1b", 0, 0, 0.5], ["O", "2d", "1/3", "2/3", 0.0915], ["O", "2d", "1/3", "2/3", 0.4242]], "relaxed_in": "r²SCAN", "starting_structure": "a calculated one from the Open Quantum Materials Database"}, "values": {"net_doping_per_cm3": [1e+18, 1e+19, 1e+20, 1e+21], "seebeck_coefficient_microvolt_per_K": {"300 K": [767, 568, 371, 176], "600 K": [822, 623, 425, 226], "900 K": [848, 650, 452, 251]}, "seebeck_coefficient_with_scattering_by_density_of_states_microvolt_per_K": {"300 K": [770, 572, 376, 196], "600 K": [844, 646, 448, 249], "900 K": [865, 674, 476, 275]}, "seebeck_coefficient_by_axis_microvolt_per_K": {"a": {"300 K": [767, 569, 371, 177], "600 K": [824, 626, 427, 228], "900 K": [851, 653, 454, 254]}, "c": {"300 K": [766, 568, 369, 172], "600 K": [815, 616, 418, 218], "900 K": [838, 640, 441, 241]}}, "conductivity_over_relaxation_time_1e18_per_ohm_m_s": {"300 K": [0.016, 0.16, 1.6, 15], "600 K": [0.016, 0.16, 1.6, 16], "900 K": [0.016, 0.16, 1.6, 16]}, "conductivity_over_relaxation_time_by_axis_1e18_per_ohm_m_s": {"a": {"300 K": [0.018, 0.18, 1.8, 17], "600 K": [0.018, 0.18, 1.8, 18], "900 K": [0.019, 0.19, 1.9, 19]}, "c": {"300 K": [0.011, 0.11, 1.1, 11], "600 K": [0.011, 0.11, 1.1, 11], "900 K": [0.011, 0.11, 1.1, 11]}}, "undoped_seebeck_coefficient_microvolt_per_K": {"900 K": -587}, "undoped_seebeck_coefficient_with_scattering_by_density_of_states_microvolt_per_K": {"900 K": -925}, "undoped_seebeck_coefficient_by_axis_microvolt_per_K": {"a": {"900 K": -462}, "c": {"900 K": -771}}, "undoped_conductivity_over_relaxation_time_1e18_per_ohm_m_s": {"900 K": 0.00033}, "undoped_conductivity_over_relaxation_time_by_axis_1e18_per_ohm_m_s": {"a": {"900 K": 0.0003}, "c": {"900 K": 0.00041}}, "undoped_carriers_of_each_sign_per_cm3": {"900 K": 3600000000000000.0}, "fermi_level_below_the_valence_band_top_eV": {"300 K": [-0.17, -0.11, -0.05, 0.02], "600 K": [-0.39, -0.27, -0.15, -0.01], "900 K": [-0.61, -0.43, -0.25, -0.06]}, "conductivity_mass_in_electron_masses": {"300 K": [1.8, 1.8, 1.8, 1.8], "600 K": [1.8, 1.8, 1.8, 1.8], "900 K": [1.8, 1.8, 1.8, 1.7]}, "seebeck_mass_in_electron_masses": {"300 K": [8.3, 8.3, 8.3, 7.8], "600 K": [6.4, 6.4, 6.3, 6.0], "900 K": [5.2, 5.2, 5.2, 4.9]}, "highest_power_factor_over_relaxation_time_1e10_W_per_m_K2_s": {"300 K": 47, "600 K": 80, "900 K": 100}, "doping_at_that_power_factor_per_cm3": {"300 K": 1e+21, "600 K": 1e+21, "900 K": 1e+21}, "seebeck_coefficient_at_that_power_factor_microvolt_per_K": {"300 K": 176, "600 K": 226, "900 K": 251}, "gap_of_these_bands_eV": 1.74}, "ground_state": {"method": "r²SCAN", "program": "dft", "energy_above_hull_meV_per_atom": 49, "magnetic_order": "none"}, "notes_on_the_results": {"notes": ["The bands are r²SCAN's, corrected by a fit to HSE06's own levels at 53 k-points. Near the edges the fit misses a point that is left out of it by about 1 meV, on average.", "The bands have a gap of 1.74 eV, against a gap of 0.84 eV in r²SCAN with spin–orbit coupling.", "The sums count the calculated bands' states within 1.2 eV of the band edges, with BoltzTraP2's limit on the Fermi function's argument (fd._FD_XMAX) set to 60. For the second set, our script finds the mean squared velocity at each energy in bins of 0.005 meV, on up to eight randomly shifted k-meshes.", "BoltzTraP2 interpolated the bands from 540 k-points that symmetry leaves distinct, and misses further points near the edges by about 1 meV. The crystal's lattice planes lie up to 12.6 Å apart, so each k-point near a band edge was put on a line of 12 across the zone, at right angles to those planes. As a check, the sums were repeated with lines of half as many, and with a Fourier series that is smoother from one line to the next, each time with other random shifts. That changes the given tables of Seebeck coefficients and conductivities by 4% or less, with a coefficient's size taken as at least 86 μV/K and at most 500.", "The undoped values hang on the gap, and the coefficient above all on the assumption that electrons and holes have the same relaxation time. At 900 K they hold only for a perfect crystal, since a real one's defects can outnumber so few carriers. At 300 and 600 K so few carriers cross the gap that they aren't given.", "The highest power factor is sought among the dopings of 10¹⁷ to 10²¹ per cm³ that give the coefficient the carriers' own sign, and leave the Fermi level within 0.5 eV of the gap. At 300, 600 and 900 K it is still rising at one of those limits."]}, "run_times": {"this_property": ["r²SCAN+SOC single point with band energies, 8 runs (8 atoms, 225 k-points): from 7 s (bands at 7 k-points) to 13 s (bands at 87 k-points) on 16 vCPUs, summing to 79 s.", "Gaussian-process model of a hybrid's correction to the bands, 3 runs: 2 s each on 4 vCPUs (AMD EPYC), summing to 6 s.", "HSE06+SOC single point with band energies, 2 runs (8 atoms, 36 k-points, light settings): 54 s (bands at 20 k-points) and 55 s (bands at 26 k-points) on 16 vCPUs (AMD EPYC).", "BoltzTraP2, band interpolation and Boltzmann transport, 3 runs (8 atoms, 5 bands): from 12 s (540 irreducible k-points) to 17 s (384 irreducible k-points) on 4 vCPUs (AMD EPYC), summing to 46 s.", "Together these used 54 vCPU-minutes."]}}